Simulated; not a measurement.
{"formula": "Cs2Li2SnBr6", "space_group": "C2/m", "property": "spin–orbit splittings at the band edges", "method": {"name": "r²SCAN with spin–orbit coupling", "program": "dft", "known_error": "In our tests on 11 semiconductors with no atom heavier than tellurium, r²SCAN's split-off energies were typically 5% under the measured ones (in Carrier and Wei, arXiv:cond-mat/0403409), while its gaps are usually too narrow, and its spin splittings have had only one test against measurement (Sakano et al., arXiv:1205.3005)."}, "notes": ["The bands, and so the gap, were made self-consistent with spin–orbit coupling, with no atom moved.", "The crystal has an inversion, which with time reversal keeps every level twofold, so no band's spins are split.", "Coordinates of k are in the reciprocal axes of the conventional cell.", "The remaining notes are on the crystal's structure and ground state.", "The gap of a halide in r²SCAN+rVV10 is typically 25 to 35% too narrow, by our tests."], "values": {"r²SCAN_gap_without_the_coupling_eV": 3.25, "r²SCAN_gap_with_the_coupling_eV": 3.19, "valence_top_at": "near k = (0, 0.42, 0.5)", "conduction_bottom_at": "zone-boundary point k = (1, 0, −0.5)", "valence_spin_splitting_meV": 0, "valence_spin_splitting_coefficient_α_eV_Å": 0, "conduction_spin_splitting_meV": 0, "conduction_spin_splitting_coefficient_α_eV_Å": 0}, "structure": {"cell": {"a": 13.703, "b": 7.865, "c": 8.116, "beta": 116.59}, "sites": [["Cs", "4i", 0.2193, 0, 0.6895], ["Li", "4i", 0.4335, 0, 0.2573], ["Sn", "2a", 0, 0, 0], ["Br", "4i", 0.241, 0, 0.1554], ["Br", "8j", 0.0406, 0.2498, 0.2955]], "relaxed_in": "r²SCAN+rVV10", "starting_structure": "a calculated one from the Alexandria database"}, "ground_state": {"method": "r²SCAN+rVV10", "program": "dft", "energy_above_hull_meV_per_atom": 66, "magnetic_order": "none"}, "notes_on_the_results": {"notes": ["Without the coupling, neither edge is a threefold level that lies clear of the other bands, so no split-off energy is given."]}, "run_times": {"this_property": ["r²SCAN single point, 2 runs (11 atoms): 7 s (3×3×3 k-mesh) and 19 s (120 k-points) on 4 vCPUs (Intel Xeon).", "r²SCAN single point with band energies, 3 runs (11 atoms, 3×3×3 k-mesh): from 9 s (bands at 74 k-points) to 13 s (bands at 51 k-points) on 16 vCPUs (Intel Xeon), summing to 33 s.", "r²SCAN+SOC single point with band energies (11 atoms, 3×3×3 k-mesh, with a search for the band edges over many further k-points): 7 s on 16 vCPUs (AMD EPYC).", "Together these used 12 vCPU-minutes."]}}